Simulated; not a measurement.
{"formula": "CaMnSi2O6", "space_group": "C2/c", "property": "band gap", "method": {"name": "HSE06, without phonons or spin–orbit coupling", "program": "dft", "known_error": "We have no test on such salts of divalent manganese, and in our tests on ten ionic halides without moments, to which it gave 4 to 6 eV, HSE06 was 1.1 to 2.6 eV narrower than the measured band gap."}, "notes": ["Excitations within a partly filled d shell can absorb light far below this gap.", "Coordinates of k are in the reciprocal axes of the conventional cell.", "The remaining notes are on the crystal's structure and ground state.", "r²SCAN+U can choose the wrong magnetic order, or give one to a crystal that really has none."], "values": {"band_gap_eV": 4.63, "gap_type": "indirect", "valence_top_at": "zone-boundary point k = (1, 0, 0)", "conduction_bottom_at": "Γ", "least_direct_gap_eV": 4.85, "least_direct_gap_at": "Γ", "sizes_of_the_largest_moments_within_atomic_spheres_μB": {"Mn": 4.23}}, "structure": {"cell": {"a": 9.952, "b": 9.127, "c": 5.287, "beta": 105.08}, "sites": [["Ca", "4e", 0, 0.1987, 0.25], ["Mn", "4e", 0, 0.5951, 0.25], ["Si", "8f", 0.2125, 0.092, 0.7619], ["O", "8f", 0.1206, 0.4067, 0.1548], ["O", "8f", 0.1367, 0.2434, 0.6703], ["O", "8f", 0.1519, 0.0191, 0.0012]], "relaxed_in": "r²SCAN+U (U = 1.7 eV on Mn)", "starting_structure": "a measured one from the Crystallography Open Database"}, "ground_state": {"method": "r²SCAN+U", "program": "dft", "energy_above_hull_meV_per_atom": 0, "band_gap_eV": 3.68, "magnetic_order": "antiferromagnetic"}, "run_times": {"this_property": ["HSE06 single point (20 atoms, 24 k-points, spin-polarised): 66 s on 16 vCPUs (AMD EPYC)."]}}